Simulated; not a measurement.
{"formula": "CoPtCuGa", "space_group": "F-43m", "property": "magnetic ground state among collinear orders", "method": {"name": "r²SCAN", "program": "dft", "known_error": "On metals of V to Ni other than oxides and halides in our tests, it told rightly whether a magnet has a net moment or is an antiferromagnet in 82 of 96, made strong magnets' net moments 14% too large on average, and gave moments to 13 of 22 that have no magnetic order. Its competing phases and elements may have used any of our builds. Put on one zero, their energies agreed within 0.13 meV per atom in nine of ten, but about one magnetic run in fifty ended in another state."}, "notes": ["The moments are spins alone, and a site's is that within a sphere whose radius is about 0.4 of its atom's shortest bond.", "The values with spin–orbit coupling rest on a further run, with no atom moved and the spins started along c. All the others leave it out.", "r²SCAN puts the magnetic metals Cr, Fe and Co too low in energy beside many of their compounds, so one that has been made can seem unstable, most of all where that element is among its competing phases.", "Plain r²SCAN's moments in the antiferromagnetic metals that we tested were about right where the measured ones are large, but 1 to 2 μB too high where those are about 2 μB or less. Plain r²SCAN also gives moments, small or large, to many metals that have no magnetic order."], "caution": "Some of these results are doubtful; see the notes after them.", "structure": {"cell": {"a": 5.938}, "sites": [["Co", "4a", 0, 0, 0], ["Pt", "4b", 0.5, 0.5, 0.5], ["Cu", "4c", 0.25, 0.25, 0.25], ["Ga", "4d", 0.75, 0.75, 0.75]], "relaxed_in": "r²SCAN", "starting_structure": "a calculated one from the Alexandria database"}, "values": {"magnetic_order": "antiferromagnetic", "kind_of_order_is_decided_in_this_method": true, "net_moment_μB_per_formula_unit": 0.0, "site_moments_μB": {"Co": [1.67, -1.67]}, "with_spin_orbit": {"sizes_of_spin_moments_μB": {"Co": 1.66}}, "without_it_on_the_same_k_points": {"sizes_of_spin_moments_μB": {"Co": 1.67}}, "list_of_orders": [{"order": "the ground state's order (spins opposed in half of the Co–Co pairs at 4.20 Å and all at 5.94 Å)", "energy_meV_per_magnetic_atom": -70}, {"order": "spins opposed in 2/3 of the Co–Co pairs at 4.20 Å and 1/3 at 5.94 Å", "energy_meV_per_magnetic_atom": -32}, {"order": "spins opposed in 2/3 of the Co–Co pairs at 4.20 Å and none at 5.94 Å", "energy_meV_per_magnetic_atom": -9.0}, {"order": "parallel spins", "energy_meV_per_magnetic_atom": 0}]}, "ground_state": {"method": "r²SCAN", "program": "dft", "energy_above_hull_meV_per_atom": 78}, "notes_on_the_results": {"notes": ["By their coarse meshes of k-points, the list's energies can be several meV off.", "Spins are opposed in half of the Co–Co pairs at 4.20 Å and in all at 5.94 Å. The spins form alternating (111) layers, 3.4 Å apart.", "This is the lowest state found from five collinear starts. The list's distances and energies, per Co, are from rougher runs with fewer k-points, on the structure relaxed from parallel spins. With the full k-points, and relaxed only where that promised a gain, this state lies 71 meV per Co below parallel spins. Relaxing this order promised next to no gain, so its structure is the one to which the parallel start relaxed. The list leaves out the state without moments, which lies at +357."]}}